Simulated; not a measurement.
{"formula": "V3Ru5", "space_group": "Cmmm", "property": "optical response and colour of a metal", "method": {"name": "r²SCAN", "program": "dft", "known_error": "In our tests on 21 metals, its reflectance near 633 nm missed the measured one by 4 percentage points in the median, but by 19 to 28 in copper, TiN and AuAl₂, and in an earlier test by 38 in VN."}, "notes": ["The spectrum is that of independent particles, without local fields or spin–orbit coupling. The free electrons' damping isn't calculated, but taken as 0.1 eV. The transitions between bands are smeared by 0.1 eV, and their lifetimes, which would smooth peaks and dips, are left out.", "A reflectance is a flat surface's at normal incidence, and the colour is that of its mirror reflection in daylight. They and ε are means over polarisations. The film is free-standing and has that mean ε, and the sunlight is AM1.5G. The sphere is far smaller than the wavelength, and a value for a range is a mean over photon energy.", "The lowest plasmon is taken as the first energy at which ε₁ rises through zero with an ε₂ under 2, or under 5 if that zero is sharp. The strongest peak of energy loss can lie far higher. Over 8 eV ε₁ often grazes zero, so the plasmon can be many eV wide, and another zero could have counted. Its energy hasn't been tested against measurement."], "structure": {"cell": {"a": 6.759, "b": 8.02, "c": 3.974}, "sites": [["V", "2a", 0, 0, 0], ["V", "4j", 0, 0.2861, 0.5], ["Ru", "2b", 0.5, 0, 0], ["Ru", "4e", 0.25, 0.25, 0], ["Ru", "4h", 0.216, 0, 0.5]], "relaxed_in": "r²SCAN", "starting_structure": "a calculated one from the Open Quantum Materials Database"}, "values": {"unscreened_plasma_energy_of_free_electrons_eV": 4.34, "least_unscreened_plasma_energy_over_polarisations_eV": 3.78, "polarisation_of_plasmon_and_onset": "along c", "lowest_plasmon_eV": 10.99, "interband_onset_eV": null, "reflectance_percent": {"450 nm": 69, "550 nm": 68, "633 nm": 67, "650 nm": 67}, "permittivity_at_633_nm": {"ε1": 6.1, "ε2": 54}, "interband_ε2": {"0.5 eV": 77, "0.75 eV": 77, "1 eV": 57, "1.25 eV": 59, "1.5 eV": 53, "2 eV": 54, "3 eV": 35, "5 eV": 9.9}, "colour_CIELAB": {"L*": 86, "a*": 0, "b*": -1, "C*": 1}, "sunlight_absorbed_by_an_opaque_piece_percent": 32, "daylight_through_a_10_nm_film_percent": 7, "width_of_hyperbolic_range_eV": 0.0, "absorption_of_a_small_sphere_in_water_um2_per_um3": {"400 to 700 nm": 5.9, "700 to 1350 nm": 2.3}, "mean_interband_ε2_from_800_to_2500_nm": 64}, "ground_state": {"method": "r²SCAN", "program": "dft", "energy_above_hull_meV_per_atom": 71, "magnetic_order": "none"}, "notes_on_the_results": {"notes": ["The free electrons' plasma energy is 4.34 eV (3.8 along a, 4.0 along b and 5.1 along c). The plasmon is given for light polarised along c, where the crystal conducts best. That polarisation's ε₁ first rises through zero at 0.64 eV, but with an ε₂ of 80 that is too damped to count as a plasmon. The lowest zero that is sharp, or has little loss, is the plasmon at 10.99 eV.", "For light polarised along c, the ε₂ of the transitions between bands is already over 1 at 0.3 eV, the lowest energy that is looked at, so no onset is given. A clear window, in which it stays under 1 just above the plasmon, is looked for only where the plasmon lies under 5 eV.", "The absorption of a small sphere of it in water has no strong, clear peak between 0.5 and 5 eV, but rises to 36 μm² per μm³ by 5 eV. The sphere's plasmon needs ε₁ near −3.5 and a small ε₂.", "From 2.35 eV to 2.56 eV, ε₁ is negative for one polarisation and positive for another, and that is the widest of several such stretches. But to count as hyperbolic it has to be larger in size than ε₂ in both, and no such range is 0.05 eV wide. Within that stretch it comes nearest at 2.44 eV, where ε is −9.8 + 45i along a, −5.1 + 43i along b and 1.5 + 41i along c.", "The remaining notes are on the crystal's structure and ground state.", "The crystal lies 71 meV per atom above another structure of this formula, one built by analogy with a form of Ru₅Si₃, in space group Pbam."]}, "run_times": {"this_property": ["r²SCAN single point with independent-particle optics (8 atoms, 588 k-points, 294-point k-mesh for the optics, 137 bands, k·p interpolation between the k-points): 1.8 min on 4 vCPUs (AMD EPYC)."]}}